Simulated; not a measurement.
{"material": "amorphous Zr₆₈P₁₉Si₈Pt₅", "nominal_atomic_percent": {"P": 19.0, "Pt": 5.0, "Si": 8.0, "Zr": 68.0}, "how_its_cells_were_made": "The learned potential PET-MAD-S 1.6 cooled 6 melts of about 100 atoms (starting temperature 2500 to 2800 K) at 28 to 31 K/ps, with its pressure corrected to DFT's, to 45% of their starting temperature, and then to 300 K in a few ps. VASP, in r²SCAN at one k-point, without spin, then relaxed each glass's atoms and volume at 0 K. So fast a quench leaves more disorder than a real glass has, and the composition may really crystallise or unmix.", "cell": "Number 6 of 6. One cell's values scatter about the glass's.", "atoms_in_the_cell": {"P": 20, "Pt": 5, "Si": 8, "Zr": 70}, "structure": {"method": "A learned potential's quench, relaxed in r²SCAN by VASP.", "cubic_cell_side_angstrom": 12.743, "positions_angstrom": {"P": [[7.48, 9.59, 11.68], [8.47, 5.77, 4.6], [8.65, 1.17, 4.93], [1.35, 2.24, 10.73], [5.52, 7.71, 8.09], [3.38, 3.37, 1.02], [6.1, 11.07, 7.92], [0.0, 11.9, 8.56], [2.68, 5.22, 6.69], [7.74, 4.42, 7.99], [6.14, 0.41, 12.26], [3.83, 10.54, 5.24], [10.78, 10.88, 11.7], [4.52, 2.0, 8.48], [9.63, 2.59, 1.58], [3.9, 11.7, 1.76], [0.4, 0.91, 2.23], [7.06, 9.46, 3.02], [7.53, 4.95, 1.4], [4.88, 7.49, 0.97]], "Pt": [[10.0, 1.98, 11.99], [6.45, 4.76, 5.37], [2.8, 9.49, 10.37], [10.27, 7.28, 0.83], [11.13, 10.12, 2.87]], "Si": [[11.22, 3.65, 7.66], [12.34, 4.8, 3.37], [0.61, 1.34, 5.33], [12.55, 7.88, 6.08], [1.52, 8.22, 2.3], [4.46, 5.18, 10.45], [8.86, 9.64, 6.6], [4.97, 1.67, 4.44]], "Zr": [[9.92, 5.6, 9.01], [10.33, 10.93, 8.97], [9.73, 8.45, 11.07], [1.39, 10.96, 1.63], [3.87, 11.61, 11.85], [12.32, 12.03, 4.06], [2.45, 7.95, 12.53], [1.69, 11.91, 6.57], [0.47, 3.87, 5.82], [4.13, 4.23, 4.26], [9.03, 11.4, 4.24], [12.15, 3.01, 0.81], [0.27, 5.91, 7.97], [4.68, 12.66, 6.61], [6.06, 0.25, 9.6], [12.16, 9.13, 0.49], [10.91, 0.79, 6.6], [7.07, 6.3, 9.96], [9.49, 5.13, 12.04], [5.35, 4.98, 0.2], [6.42, 3.33, 9.87], [9.35, 2.3, 9.28], [1.62, 3.07, 2.98], [4.97, 1.4, 1.68], [7.51, 9.35, 9.03], [11.99, 3.86, 10.42], [0.76, 9.27, 8.25], [2.97, 2.31, 6.32], [6.2, 10.87, 0.8], [3.06, 5.89, 2.04], [11.19, 12.56, 0.95], [4.15, 2.23, 11.35], [11.06, 2.18, 3.7], [9.12, 3.56, 5.96], [10.58, 8.06, 8.0], [6.21, 6.69, 3.36], [2.04, 4.7, 11.88], [7.35, 2.95, 3.29], [6.32, 9.56, 5.69], [2.76, 0.04, 3.85], [0.66, 10.84, 11.22], [0.41, 1.86, 8.17], [5.9, 11.97, 3.77], [9.08, 10.19, 1.12], [7.73, 6.91, 6.81], [11.44, 10.39, 6.16], [3.0, 6.98, 9.06], [11.83, 7.67, 3.36], [12.66, 7.04, 10.66], [4.13, 7.38, 5.81], [9.09, 8.25, 4.2], [5.12, 4.98, 7.69], [11.87, 0.62, 10.63], [4.11, 9.24, 2.89], [9.81, 5.12, 2.51], [1.98, 0.99, 0.22], [6.6, 2.22, 6.67], [1.41, 9.57, 4.69], [10.88, 5.83, 5.64], [1.54, 6.43, 4.56], [0.03, 6.06, 0.9], [7.44, 2.66, 12.56], [8.14, 12.32, 7.17], [2.56, 0.14, 9.4], [3.88, 9.91, 8.02], [5.25, 8.24, 11.13], [8.56, 12.2, 11.33], [7.53, 7.59, 0.74], [8.12, 0.45, 1.64], [2.58, 3.78, 8.99]]}}, "density": {"method": "The volume that VASP's r²SCAN gave after the learned potential's quench.", "known_error": "Against 31 measured amorphous metals it was 3% high on average, and its root-mean-square error in a change was 9%.", "g_per_cm3": 6.58}, "resistivity": {"method": "Calculated by the Kubo–Greenwood formula, in r²SCAN without spin, by our plane-wave PAW DFT code, at 500 eV on a shifted 3×3×3 mesh. The formula's delta function is broadened to a half-width of 0.1 eV at 1/e of its height. The conductivity is averaged over the axes. The structure is VASP's relaxed one, with no thermal motion, so the temperature enters only by the Fermi function. Spin–orbit coupling, localisation beyond the cell, and a real sample's impurities, voids and surfaces are left out.", "known_error": "It narrowly missed our bar on 93 measured amorphous metals with under 40% of Mn, Fe and Co. It was about 10% low on average, and the root-mean-square error of the logarithm was 26% (32% among films), against 53% for one constant. By a split made afterwards, the 71 that are based on transition metals give 21% against 28%, with 83% of clearly different pairs in the right order, where our bar is 85%. All ten that measure over 300 µΩ cm came out at 0.4 to 0.7 of that. Only one of the 93 held nitrogen, and none was a boride or phosphide of an early transition metal.", "at_300_k_microohm_cm": 199.0, "at_other_broadenings_microohm_cm": {"0.05 eV": 199.0, "0.2 eV": 194.0, "0.4 eV": 188.0}, "notes_on_the_results": {"cautions": ["Among the checked alloys that were calculated at 100 to 200 µΩ cm, one constant did as well as this method (22%), so a small difference from another such alloy may not be real."]}}, "density_of_states": {"method": "Our sums over the same levels, in r²SCAN without spin, by our plane-wave PAW DFT code, each broadened by exp(−x²/s²) with s = 0.15 eV, and counting both spins.", "known_error": "It wasn't checked against measurements. A measured Sommerfeld coefficient is larger than the bare one, by the electrons' coupling to vibrations and spins.", "at_the_fermi_level_per_ev_and_atom": 0.74}, "run_times": ["r²SCAN ground state and Kubo–Greenwood sums in our DFT code (103 atoms): 278 s on 16 vCPUs (AMD EPYC)."]}